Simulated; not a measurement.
{"material": "amorphous SiO₂/largely crystalline HfO₂ with an oxide layer of 75% Y and 25% Mg", "family": "dipole layers between amorphous silica and largely crystalline hafnia", "design": {"dopant": "Mg", "codopant": "Y", "share": 75}, "added_cations_1e14_per_cm2": {"Mg": 1.81, "Y": 5.44}, "method": "Learned potentials made this structure. NEP89 quenched the two films, and PET-MAD relaxed them, and then, with every mass set to 25 u, melted the middle of the stack at 5000 K, held it at 3200 K for 4.5 ps, cooled it to 1400 K in 9 ps and then to 100 K, and relaxed it. r²SCAN at 500 eV (PAW, Γ point, dipole correction) then relaxed it for up to 12 steps, towards 0.12 eV/Å. Atoms tagged 0 stayed where the potentials put them, and those tagged 2 moved as one body. The undoped stacks' and crystalline oxides' values were calculated beforehand in the DFT code, with the same PAW files. A threshold shift is the vacuum step of a blank, which is the same stack with a layer of HfO₂, less this stack's.", "check_against_measurements": "This method missed its check: for six elements, differences between mean shifts were 0.32 V off, where 0.25 was allowed and predicting no change gives 0.44. That supports a large change's direction, and not its size. The other quantities are unchecked. Measured with Y alone, in other stacks: −0.14 V for 0.1 nm of its oxide, and −0.22 V for 0.7 nm (Zheng et al., IEEE Transactions on Electron Devices, 2022).", "limits": "There is no silicon channel, gate metal or fixed charge, and the layer was put at the interface by hand. The potentials have no explicit long-range electrostatics. PET-MAD's energies favour large dipoles more than r²SCAN's do, so it probably exaggerates differences between layers. The slab's free faces can set its gap. The melt's height is fixed by an assumed volume for each oxide, which the added thickness mostly repeats.", "note": "This is one small glass. Its step scatters from glass to glass by 0.6 to 1.2 V, depending on the layer, so only the mean of many is a prediction. A state's shares are as the DFT code divides it among the atoms, and another division would give other shares.", "zero_of_the_shifts": "The blank only adds HfO₂ to HfO₂, which should shift nothing, yet its vacuum step lies 0.26 ± 0.05 V from that of the stack with no layer, for an unknown cause. So the zero of these shifts is unsure by about that much, and those from the blank were mostly more negative than the measured ones.", "threshold_shift_of_all_cells_V": {"mean": -0.417, "standard_error": 0.074, "cells": 127, "mean_from_the_stack_with_no_layer": -0.151}, "r2SCAN": {"vacuum_step_hafnia_less_silica_eV": -1.527, "slab_gap_eV": 4.392, "highest_filled_state_shares": {"O": 0.96, "Si": 0.02, "Hf": 0.0, "Y": 0.02, "Mg": 0.0}, "lowest_empty_state_shares": {"O": 0.5, "Si": 0.01, "Hf": 0.44, "Y": 0.03, "Mg": 0.01}, "threshold_shift_V": 0.237, "largest_force_left_eV_per_angstrom": 0.09, "dopants": {"Mg": {"effective_coordination_number": 4.1, "oxygen_bond_angstrom": 1.987, "share_of_its_oxygens_on_Si": 0.43, "share_of_its_oxygens_on_Hf": 0.57}, "Y": {"effective_coordination_number": 5.66, "oxygen_bond_angstrom": 2.29, "share_of_its_oxygens_on_Si": 0.42, "share_of_its_oxygens_on_Hf": 0.69}}, "Si_O_Si_bridges": 39, "oxygens_on_one_Si": 18, "O_O_bonds": 0}, "structure_from_the_learned_potentials": {"cell_angstrom": [10.5, 10.5, 29.0], "elements": "O Si O Si O O O Si Si Si Si O O O O O O O Si O O O O O O O O Si Si O O O Si Si Si Si O O O O O Si O Si Si O O Si O O O Si Si Si O O Si O O O O O O O O O O Si Si O O Si O O O Hf Hf O O O O Hf Hf O O Hf O O O Hf Hf O Hf O O O O O O Hf Hf Hf O Hf Hf O O O O O O O O O Hf Hf Hf O O O O Hf Hf O O O Hf O O Hf O Hf Hf O Hf O O O O Hf O O O O O O O O Y Y Y Y O O O O O Y O Mg Y O Mg", "tags": "0001110010001000011100110010001011000011000011100001111111001111101111101221112211222212211111211122221112111111111222212222221111212121221222221111111111111111111", "positions_angstrom": [[5.39, 8.342, 5.786], [2.246, 3.444, 5.869], [2.34, 6.485, 7.854], [2.594, 9.316, 11.292], [9.036, 5.327, 10.622], [6.157, 9.718, 12.848], [1.194, 2.421, 5.152], [0.856, 8.887, 6.368], [7.861, 4.33, 9.967], [4.861, 2.137, 6.484], [2.404, 6.354, 6.224], [0.125, 1.775, 7.477], [9.538, 9.464, 10.51], [1.341, 10.381, 5.93], [5.27, 7.155, 8.101], [6.27, 3.005, 6.496], [5.158, 4.375, 8.344], [3.586, 3.005, 10.269], [2.625, 1.767, 10.715], [6.221, 4.506, 16.976], [3.773, 2.955, 5.577], [7.704, 4.504, 8.38], [6.33, 1.395, 14.494], [6.018, 7.085, 16.943], [3.962, 6.274, 5.856], [1.108, 8.76, 7.965], [2.366, 8.245, 10.094], [6.443, 4.4, 7.349], [5.823, 9.786, 6.399], [7.312, 9.922, 5.81], [7.315, 0.208, 10.02], [1.628, 7.661, 5.63], [5.19, 5.711, 16.677], [7.412, 1.64, 10.726], [0.986, 2.712, 8.457], [5.941, 8.342, 8.957], [6.418, 5.698, 6.357], [5.719, 9.681, 8.028], [3.209, 0.252, 10.799], [1.374, 9.584, 12.34], [4.353, 1.982, 8.035], [0.433, 1.247, 5.974], [5.031, 0.62, 5.926], [8.786, 10.09, 6.363], [9.85, 7.273, 14.437], [5.332, 8.535, 10.447], [3.71, 8.708, 12.392], [1.553, 7.498, 8.867], [9.752, 8.802, 6.1], [9.444, 0.815, 5.511], [1.853, 4.984, 5.534], [1.334, 3.562, 12.697], [0.104, 5.084, 10.204], [5.342, 8.521, 12.083], [2.004, 2.178, 12.138], [0.149, 3.011, 13.647], [6.081, 10.323, 14.416], [5.998, 2.342, 10.195], [0.121, 3.906, 9.104], [8.699, 10.322, 7.978], [7.562, 8.229, 9.166], [6.672, 4.933, 10.851], [2.475, 4.419, 13.441], [0.518, 6.527, 9.63], [1.461, 1.714, 9.61], [2.088, 3.343, 7.468], [0.876, 4.568, 11.498], [8.387, 9.648, 9.42], [4.832, 2.978, 9.238], [8.414, 2.83, 10.224], [8.059, 1.318, 12.196], [5.295, 6.881, 6.499], [5.939, 7.138, 12.619], [7.738, 0.528, 23.844], [7.41, 9.278, 22.031], [4.558, 5.823, 19.825], [7.05, 0.665, 18.691], [0.602, 5.945, 17.887], [10.179, 0.533, 23.793], [4.881, 9.284, 21.834], [5.655, 2.203, 18.5], [0.108, 2.255, 19.401], [1.047, 4.028, 22.319], [2.487, 4.026, 23.846], [4.928, 7.532, 23.793], [8.884, 5.778, 23.419], [9.527, 0.807, 14.768], [7.738, 4.028, 23.848], [2.16, 2.278, 22.032], [7.183, 3.781, 18.502], [9.921, 5.175, 16.42], [0.66, 9.104, 17.889], [0.416, 2.146, 15.569], [3.537, 0.348, 19.789], [2.488, 0.527, 23.846], [2.181, 2.304, 18.879], [7.151, 9.586, 15.456], [3.45, 7.513, 19.848], [7.41, 2.279, 22.032], [3.632, 5.777, 23.421], [3.633, 9.276, 23.419], [6.297, 4.029, 22.321], [1.261, 4.076, 16.081], [10.091, 5.892, 19.651], [10.092, 9.115, 19.628], [2.16, 9.278, 22.031], [7.703, 4.667, 13.611], [6.0, 7.471, 20.117], [8.431, 2.218, 19.027], [0.442, 4.082, 20.153], [1.835, 0.631, 15.622], [6.203, 0.293, 20.32], [0.586, 0.435, 20.109], [8.983, 7.413, 13.057], [3.987, 2.342, 19.806], [1.046, 0.528, 22.32], [8.884, 2.278, 23.421], [10.179, 4.033, 23.79], [10.133, 2.285, 21.836], [6.259, 4.448, 20.068], [7.738, 7.528, 23.845], [1.048, 7.528, 22.318], [8.883, 9.278, 23.42], [2.488, 7.526, 23.844], [10.132, 9.287, 21.834], [10.131, 5.787, 21.834], [4.632, 9.176, 19.669], [4.609, 9.782, 14.951], [0.126, 1.533, 17.497], [2.42, 5.426, 15.092], [2.16, 5.776, 22.031], [7.534, 6.014, 12.335], [6.297, 7.528, 22.32], [8.677, 9.972, 18.382], [6.297, 0.527, 22.319], [6.098, 9.451, 18.189], [7.41, 5.777, 22.034], [10.179, 7.533, 23.79], [3.521, 4.206, 20.182], [3.633, 2.277, 23.421], [4.882, 2.284, 21.837], [4.928, 4.032, 23.792], [4.928, 0.529, 23.792], [4.881, 5.786, 21.836], [3.601, 9.141, 17.732], [9.17, 3.385, 15.967], [4.399, 5.455, 15.308], [3.982, 5.767, 17.824], [2.452, 9.309, 14.48], [9.272, 9.644, 16.223], [2.238, 7.423, 17.97], [2.121, 0.325, 17.878], [0.309, 5.964, 14.571], [0.041, 8.763, 14.521], [8.775, 5.016, 18.27], [8.829, 7.507, 19.46], [0.815, 7.506, 20.134], [8.07, 2.579, 14.076], [2.408, 7.408, 15.629], [5.275, 8.847, 16.529], [9.648, 9.916, 12.581], [9.073, 7.103, 15.888], [7.147, 7.707, 18.514]]}, "structure_after_r2SCAN": {"cell_angstrom": [10.5, 10.5, 29.0], "elements": "O Si O Si O O O Si Si Si Si O O O O O O O Si O O O O O O O O Si Si O O O Si Si Si Si O O O O O Si O Si Si O O Si O O O Si Si Si O O Si O O O O O O O O O O Si Si O O Si O O O Hf Hf O O O O Hf Hf O O Hf O O O Hf Hf O Hf O O O O O O Hf Hf Hf O Hf Hf O O O O O O O O O Hf Hf Hf O O O O Hf Hf O O O Hf O O Hf O Hf Hf O Hf O O O O Hf O O O O O O O O Y Y Y Y O O O O O Y O Mg Y O Mg", "tags": "0001110010001000011100110010001011000011000011100001111111001111101111101221112211222212211111211122221112111111111222212222221111212121221222221111111111111111111", "positions_angstrom": [[5.39, 8.342, 5.786], [2.246, 3.444, 5.869], [2.34, 6.485, 7.854], [2.54, 9.332, 11.275], [9.004, 5.326, 10.605], [6.05, 9.724, 12.831], [1.194, 2.421, 5.152], [0.856, 8.887, 6.368], [7.844, 4.318, 9.965], [4.861, 2.137, 6.484], [2.404, 6.354, 6.224], [0.125, 1.775, 7.477], [9.509, 9.493, 10.497], [1.341, 10.381, 5.93], [5.27, 7.155, 8.101], [6.27, 3.005, 6.496], [5.158, 4.375, 8.344], [3.555, 3.02, 10.259], [2.607, 1.773, 10.708], [5.917, 4.387, 16.738], [3.773, 2.955, 5.577], [7.704, 4.504, 8.38], [6.093, 1.44, 14.414], [5.742, 6.99, 16.804], [3.962, 6.274, 5.856], [1.108, 8.76, 7.965], [2.348, 8.245, 10.091], [6.443, 4.4, 7.349], [5.823, 9.786, 6.399], [7.312, 9.922, 5.81], [7.274, 0.21, 9.968], [1.628, 7.661, 5.63], [4.922, 5.631, 16.472], [7.356, 1.636, 10.676], [0.986, 2.712, 8.457], [5.941, 8.342, 8.957], [6.418, 5.698, 6.357], [5.719, 9.681, 8.028], [3.192, 0.259, 10.798], [1.301, 9.614, 12.294], [4.353, 1.982, 8.035], [0.433, 1.247, 5.974], [5.031, 0.62, 5.926], [8.786, 10.09, 6.363], [9.676, 7.308, 14.353], [5.314, 8.53, 10.438], [3.629, 8.689, 12.362], [1.553, 7.498, 8.867], [9.752, 8.802, 6.1], [9.444, 0.815, 5.511], [1.853, 4.984, 5.534], [1.219, 3.54, 12.642], [0.072, 5.104, 10.177], [5.257, 8.515, 12.07], [1.939, 2.175, 12.107], [-0.018, 2.981, 13.513], [5.884, 10.362, 14.375], [5.955, 2.346, 10.18], [0.121, 3.906, 9.104], [8.699, 10.322, 7.978], [7.556, 8.224, 9.169], [6.641, 4.889, 10.85], [2.322, 4.366, 13.458], [0.477, 6.544, 9.595], [1.457, 1.698, 9.593], [2.088, 3.343, 7.468], [0.849, 4.599, 11.466], [8.366, 9.651, 9.406], [4.801, 2.992, 9.229], [8.389, 2.811, 10.197], [7.934, 1.314, 12.159], [5.295, 6.881, 6.499], [5.843, 7.134, 12.624], [7.335, 0.431, 23.648], [7.007, 9.181, 21.835], [4.21, 5.727, 19.616], [6.659, 0.574, 18.466], [0.263, 5.89, 17.707], [9.776, 0.436, 23.597], [4.478, 9.188, 21.638], [5.281, 2.128, 18.307], [-0.288, 2.146, 19.196], [0.645, 3.931, 22.123], [2.084, 3.93, 23.65], [4.525, 7.436, 23.597], [8.481, 5.681, 23.223], [9.298, 0.813, 14.606], [7.335, 3.931, 23.652], [1.758, 2.181, 21.836], [6.84, 3.696, 18.297], [9.607, 5.139, 16.234], [0.31, 9.024, 17.731], [0.181, 2.127, 15.437], [3.181, 0.271, 19.626], [2.085, 0.43, 23.65], [1.801, 2.229, 18.691], [6.916, 9.67, 15.474], [3.1, 7.41, 19.65], [7.007, 2.182, 21.836], [3.23, 5.68, 23.224], [3.23, 9.18, 23.223], [5.895, 3.933, 22.125], [0.962, 4.024, 15.986], [9.742, 5.795, 19.459], [9.728, 9.015, 19.475], [1.757, 9.181, 21.835], [7.674, 4.769, 13.648], [5.636, 7.379, 19.934], [8.068, 2.124, 18.79], [0.044, 3.969, 19.956], [1.599, 0.629, 15.506], [5.855, 0.223, 20.119], [0.217, 0.348, 19.928], [8.864, 7.472, 12.943], [3.616, 2.27, 19.603], [0.644, 0.431, 22.124], [8.481, 2.182, 23.225], [9.776, 3.936, 23.594], [9.73, 2.188, 21.639], [5.909, 4.373, 19.85], [7.336, 7.431, 23.649], [0.645, 7.431, 22.122], [8.48, 9.181, 23.224], [2.085, 7.43, 23.648], [9.729, 9.19, 21.638], [9.728, 5.69, 21.638], [4.27, 9.087, 19.49], [4.402, 9.808, 14.856], [-0.254, 1.339, 17.3], [2.189, 5.394, 15.072], [1.757, 5.68, 21.835], [7.446, 6.041, 12.305], [5.894, 7.431, 22.124], [8.307, 9.877, 18.283], [5.894, 0.431, 22.123], [5.736, 9.345, 18.037], [7.008, 5.68, 21.837], [9.776, 7.436, 23.594], [3.154, 4.129, 19.98], [3.23, 2.18, 23.225], [4.48, 2.187, 21.641], [4.525, 3.935, 23.596], [4.526, 0.433, 23.596], [4.478, 5.69, 21.64], [3.262, 9.078, 17.561], [8.911, 3.31, 15.848], [4.185, 5.468, 15.07], [3.656, 5.652, 17.579], [2.272, 9.312, 14.405], [9.08, 9.726, 16.159], [1.884, 7.375, 17.808], [1.781, 0.249, 17.744], [0.122, 5.983, 14.472], [-0.133, 8.793, 14.47], [8.425, 4.946, 18.078], [8.482, 7.404, 19.317], [0.461, 7.41, 19.952], [7.827, 2.606, 13.982], [2.2, 7.394, 15.512], [4.971, 8.741, 16.371], [9.556, 9.985, 12.554], [8.829, 7.111, 15.744], [6.828, 7.655, 18.364]]}, "run_times": ["melt and quench of 2 cells with the learned potential PET-MAD, 64 runs (163 atoms): 2,088 to 6,359 s each on 4 vCPUs (AMD EPYC, Intel Xeon).", "r²SCAN relaxation, 127 runs (163 atoms): 118 to 863 s each on 16 vCPUs (AMD EPYC, Intel Xeon).", "HSE06 single point, 4 runs (163 atoms): 732 to 803 s each on 16 vCPUs (AMD EPYC, Intel Xeon)."]}